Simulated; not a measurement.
{"formula": "Cs2Ru(NO)Cl5·2H2O", "space_group": "P2_1/c", "property": "band gap", "method": {"name": "HSE06, without phonons or spin–orbit coupling, but for the values that name the coupling", "program": "dft", "known_error": "In our tests on 13 compounds of Ru, Rh or Os without moments, to which it gave under 2.3 eV, HSE06's gap was always wider than the measured one, by 0.35 eV on average."}, "notes": ["If this gap lies between the filled and the empty d levels of Ru, excitations within that shell can absorb light far below it."], "values": {"band_gap_eV": 3.47, "gap_type": "direct", "valence_top_at": "Γ", "conduction_bottom_at": "Γ", "least_direct_gap_eV": 3.47, "band_gap_with_spin_orbit_eV": 3.45}, "structure": {"cell": {"a": 11.91, "b": 7.057, "c": 16.197, "beta": 103.85}, "sites": [["Cs", "4e", 0.047, 0.0374, 0.3404], ["Cs", "4e", 0.3402, 0.6523, 0.4168], ["Ru", "4e", 0.2931, 0.1587, 0.5971], ["O", "4e", 0.1415, 0.1935, 0.0436], ["O", "4e", 0.2304, 0.656, 0.7478], ["O", "4e", 0.4929, 0.5614, 0.1698], ["N", "4e", 0.4134, 0.0286, 0.6409], ["H", "4e", 0.0898, 0.1429, 0.078], ["H", "4e", 0.1271, 0.1158, 0.9911], ["H", "4e", 0.2195, 0.7734, 0.1951], ["H", "4e", 0.2561, 0.533, 0.733], ["Cl", "4e", 0.0516, 0.5318, 0.3816], ["Cl", "4e", 0.1794, 0.6214, 0.0594], ["Cl", "4e", 0.2335, 0.1801, 0.7269], ["Cl", "4e", 0.3313, 0.1617, 0.4593], ["Cl", "4e", 0.3888, 0.0439, 0.1253]], "relaxed_in": "r²SCAN", "starting_structure": "a measured one from the Crystallography Open Database"}, "ground_state": {"method": "r²SCAN", "program": "dft", "energy_above_hull_meV_per_atom": 15, "band_gap_eV": 2.27, "magnetic_order": "none"}, "notes_on_the_results": {"notes": ["The gap with spin–orbit coupling is HSE06's, less the 0.02 eV that the coupling takes from the gap in r²SCAN on this structure."]}, "run_times": {"this_property": ["HSE06 single point with band energies (64 atoms, 4 k-points, bands at 6 k-points): 79 s on 32 vCPUs (Intel Xeon).", "r²SCAN+SOC single point with band energies (64 atoms, 8 k-points, with a search for the band edges over many further k-points): 83 s on 16 vCPUs (Intel Xeon).", "Together these used 64 vCPU-minutes.", "Of these, the runs added for a study of the band edges with spin–orbit coupling (methods run: r²SCAN+SOC) used 22 vCPU-minutes.", "A calculation may also rest on runs that weren't added for it."]}}